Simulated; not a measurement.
{"formula": "YAgMgF6", "space_group": "P4_2nm", "property": "electric field gradients and quadrupole couplings", "method": {"name": "r²SCAN", "program": "dft", "known_error": "In our tests on 74 crystals, 83 quadrupole couplings of various elements lay typically 10% from the measured ones, and within 25% four times in five, though small ones can be far off."}, "notes": ["The gradients are for atoms at rest. Vzz is the tensor's principal value of largest size. A coupling is the size of eQVzz/h, for the isotope's tabulated quadrupole moment Q (Stone, IAEA, INDC(NDS)-0833, 2021). A site's number counts its element's sites in the structure's order.", "The remaining notes are on the crystal's structure and ground state.", "r²SCAN puts Cu's and Ag's filled d levels too high, so such a compound's gap is typically 1 to 2 eV too narrow, and can close."], "values": {"sites": {"Ag": {"Vzz_1e21_V_per_m2": -4.5, "asymmetry": 0.47}, "Y": {"Vzz_1e21_V_per_m2": 3.2, "asymmetry": 0.32}, "Mg": {"Vzz_1e21_V_per_m2": 0.38, "asymmetry": 0.71, "Vzz_axis": "at right angles to c", "isotope": "25Mg", "quadrupole_coupling_size_MHz": 1.85, "highest_NQR_line_MHz": 0.512}, "F1": {"Vzz_1e21_V_per_m2": -3.15, "asymmetry": 0.41}, "F2": {"Vzz_1e21_V_per_m2": -3.84, "asymmetry": 0.46}, "F3": {"Vzz_1e21_V_per_m2": -4.33, "asymmetry": 0.68}}}, "structure": {"cell": {"a": 5.111, "c": 10.054}, "sites": [["Ag", "2a", 0, 0, 0], ["Y", "2a", 0, 0, 0.3283], ["Mg", "2a", 0, 0, 0.6669], ["F", "4c", 0.1736, 0.1736, 0.5092], ["F", "4c", 0.2011, 0.2011, 0.8031], ["F", "4c", 0.2267, 0.2267, 0.1856]], "relaxed_in": "r²SCAN", "starting_structure": "a calculated one from the Alexandria database"}, "ground_state": {"method": "r²SCAN", "program": "dft", "energy_above_hull_meV_per_atom": 92, "magnetic_order": "none"}, "run_times": {"this_property": ["r²SCAN single point with electric field gradients (18 atoms, 150 k-points): 16 s on 4 vCPUs (AMD EPYC)."]}}